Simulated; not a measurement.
{"material": "amorphous Mg₀.₈Si₀.₂O₀.₈₇N₀.₂₂ on GaN", "family": "amorphous insulators on GaN and silicon carbide", "design": {"channel": "GaN", "host": "Mg", "guest": "Si", "share": 0.2, "nitrogen": 0.2}, "what": "one cell of amorphous Mg₀.₈Si₀.₂O₀.₈₇N₀.₂₂", "formula": "Mg51N14O56Si13", "method": "Quenched from the melt with the learned potential PET-MAD, which also gave the vibrations, and relaxed with its cell in r²SCAN (our DFT code). The gap with vibrations is from one snapshot, so its difference from the gap at rest is noisy. A gap is at Γ. It passes over one filled level for every 20 anions, and up to as many empty ones that are spread over fewer than ten atoms. The optical permittivity is from r²SCAN in VASP.", "check_against_measurements": {"summary": "Barriers for holes were compared with 18 photoemission values from three groups, mostly of simple oxides on GaN. A change of insulator within one group's values was 0.63 eV off, against 1.03 eV for predicting no change, but among the metal oxides alone it was hardly better than predicting no change. Barriers for electrons failed the same check (1.6 eV off, no better than no change), and oxynitrides, the interface's own dipole and the other properties are unchecked.", "properties": {"barrier for holes": {"bar": "missed, with an error in a change of 0.63 eV, where 0.5 was allowed and predicting no change gives 1.03", "least_change_taken_as_resolved": "0.65 eV"}}, "failed": {"barrier for electrons": "an error in a change of 1.63 eV, against a bar of 0.50 and 1.60 for predicting no change"}}, "known_limit": "Against 12 measured cases on GaN and SiC, ten of this method's conduction edges were within about 0.8 eV, as often high as low. MgO's was about 3 eV too low, and that of an oxide of Al and Ti 1.5 eV too high. So a change in the barrier for electrons between insulators was no better than predicting none.", "caveats": ["By our own rule, a cell is partly crystallised if its cations' strongest Bragg peak is over half a perfect crystal's. Glassy ones have 0.15 to 0.4 of it, and some lie between.", "The hybrid's gaps of these glasses can miss those of real films by about 2 eV either way. Silica's is 9.9 eV against a measured 8.9 (Afanas'ev and Stesmans, 2000), and MgO's barriers on GaN are 2.3 eV for holes and 0.1 for electrons, against a measured 1.2 and 2.8 (Supardan and colleagues, 2019)."], "quench_ps": 14.1, "partly_crystallised": false, "density_g_cm3": 2.853, "optical_permittivity_zz": 3.049, "gap_ev": {"r2scan": 2.837, "hse06": 3.658, "dielectric_dependent_pbe0": 5.042, "dielectric_dependent_pbe0_with_vibrations": 4.912}, "cations": {"Mg": {"anions_around": 4.412, "median_bond_angstrom": 2.049}, "Si": {"anions_around": 4.0, "median_bond_angstrom": 1.664}}, "largest_force_left_ev_angstrom": 0.036, "structure_from_learned_potential": {"lattice_angstrom": [[11.621, 0.0, 0.0], [0.0, 11.621, 0.0], [0.0, 0.0, 11.621]], "sites_fractional": [["Mg", 0.7011, 0.2439, 0.3843], ["Mg", 0.6666, 0.4415, 0.6869], ["N", 0.833, 0.1238, 0.3674], ["O", 0.5535, 0.2249, 0.4655], ["O", 0.3431, 0.1627, 0.1441], ["O", 0.7376, 0.6326, 0.4458], ["Mg", 0.5537, 0.5223, 0.9445], ["Mg", 0.5581, 0.1042, 0.5787], ["Mg", 0.0855, 0.3522, 0.0498], ["O", 0.096, 0.1084, 0.3229], ["O", 0.2514, 0.3036, 0.9892], ["Mg", 0.9581, 0.5283, 0.7108], ["O", 0.4844, 0.9486, 0.5427], ["Mg", 0.5952, 0.6666, 0.5269], ["Si", 0.7528, 0.9505, 0.0512], ["O", 0.2037, 0.5465, 0.8442], ["Mg", 0.3178, 0.4471, 0.9328], ["O", 0.6369, 0.2972, 0.2265], ["Mg", 0.8759, 0.7859, 0.9161], ["N", 0.066, 0.3229, 0.4711], ["O", 0.8282, 0.3587, 0.88], ["O", 0.6506, 0.7446, 0.6591], ["O", 0.8561, 0.6623, 0.2315], ["Mg", 0.0722, 0.6225, 0.9594], ["O", 0.556, 0.6778, 0.1801], ["O", 0.6195, 0.9954, 0.0224], ["N", 0.6973, 0.472, 0.0721], ["Mg", 0.5396, 0.8397, 0.9977], ["Mg", 0.8654, 0.0929, 0.5361], ["O", 0.0761, 0.5381, 0.588], ["O", 0.3948, 0.8768, 0.0794], ["Mg", 0.9416, 0.5147, 0.2391], ["Mg", 0.7975, 0.514, 0.9235], ["O", 0.8098, 0.5239, 0.6262], ["O", 0.9805, 0.7721, 0.486], ["Mg", 0.3223, 0.951, 0.4858], ["Mg", 0.2944, 0.4894, 0.3734], ["Mg", 0.0798, 0.9503, 0.2618], ["Mg", 0.8762, 0.0266, 0.8172], ["N", 0.2731, 0.1195, 0.4771], ["Si", 0.4927, 0.6263, 0.2949], ["O", 0.0161, 0.2369, 0.921], ["Mg", 0.5346, 0.4225, 0.1678], ["Mg", 0.5565, 0.0612, 0.8757], ["O", 0.1273, 0.5166, 0.3533], ["Mg", 0.3301, 0.7486, 0.3681], ["Mg", 0.4319, 0.932, 0.707], ["Mg", 0.2067, 0.6486, 0.63], ["O", 0.9171, 0.9059, 0.2783], ["Mg", 0.1735, 0.1893, 0.8571], ["O", 0.5521, 0.8905, 0.8175], ["Mg", 0.4036, 0.6462, 0.0916], ["Si", 0.7347, 0.1712, 0.7194], ["Mg", 0.3947, 0.9973, 0.1979], ["O", 0.5283, 0.5114, 0.594], ["Mg", 0.7164, 0.6513, 0.1409], ["N", 0.6423, 0.2826, 0.7324], ["O", 0.1247, 0.7808, 0.7105], ["O", 0.4579, 0.1055, 0.7238], ["Si", 0.1052, 0.7868, 0.419], ["O", 0.0355, 0.0848, 0.5489], ["O", 0.8566, 0.3695, 0.233], ["O", 0.0579, 0.512, 0.1027], ["Mg", 0.8323, 0.7587, 0.3787], ["N", 0.2122, 0.2561, 0.6987], ["Mg", 0.5292, 0.3919, 0.4571], ["Mg", 0.4749, 0.2688, 0.7826], ["Mg", 0.9721, 0.8081, 0.6533], ["Mg", 0.7711, 0.659, 0.734], ["O", 0.2402, 0.6752, 0.0453], ["O", 0.4788, 0.6841, 0.9402], ["Si", 0.7934, 0.5114, 0.4842], ["Mg", 0.3086, 0.6889, 0.8808], ["O", 0.2658, 0.954, 0.6587], ["Si", 0.7474, 0.3516, 0.1479], ["O", 0.3092, 0.108, 0.9207], ["O", 0.035, 0.2319, 0.1499], ["N", 0.8886, 0.1899, 0.7216], ["Si", 0.8063, 0.9924, 0.3103], ["Mg", 0.5452, 0.7147, 0.7878], ["O", 0.3642, 0.9015, 0.3306], ["O", 0.2893, 0.8538, 0.8487], ["O", 0.7363, 0.8065, 0.0375], ["O", 0.1413, 0.9281, 0.4336], ["Si", 0.4128, 0.5245, 0.6765], ["Mg", 0.179, 0.4248, 0.7186], ["Mg", 0.1752, 0.6014, 0.1988], ["Si", 0.3641, 0.2059, 0.0093], ["O", 0.1, 0.9817, 0.8291], ["O", 0.2975, 0.4951, 0.602], ["O", 0.8506, 0.8651, 0.7538], ["Si", 0.0533, 0.465, 0.4641], ["Mg", 0.6809, 0.2683, 0.9195], ["O", 0.4304, 0.4807, 0.0507], ["O", 0.7144, 0.3989, 0.4687], ["Mg", 0.9662, 0.7704, 0.1748], ["O", 0.7222, 0.8983, 0.3782], ["Mg", 0.9154, 0.1596, 0.0515], ["N", 0.7195, 0.0626, 0.6231], ["O", 0.9205, 0.5058, 0.4222], ["Mg", 0.242, 0.292, 0.5115], ["Si", 0.9318, 0.2917, 0.819], ["O", 0.501, 0.7188, 0.4026], ["N", 0.9077, 0.6268, 0.8432], ["N", 0.1171, 0.7641, 0.2746], ["O", 0.5411, 0.4994, 0.3233], ["Mg", 0.9728, 0.2363, 0.315], ["N", 0.3479, 0.6147, 0.2644], ["Mg", 0.0452, 0.9363, 0.9939], ["O", 0.0142, 0.3794, 0.7479], ["Mg", 0.302, 0.1209, 0.6555], ["Mg", 0.6893, 0.9046, 0.6918], ["N", 0.5009, 0.2301, 0.9641], ["O", 0.217, 0.7322, 0.4875], ["Mg", 0.4207, 0.1837, 0.3704], ["Si", 0.1366, 0.0734, 0.4526], ["Si", 0.1879, 0.8953, 0.7605], ["N", 0.8787, 0.991, 0.9894], ["O", 0.3632, 0.3466, 0.4065], ["O", 0.3939, 0.6602, 0.7142], ["O", 0.7196, 0.109, 0.849], ["O", 0.7488, 0.0111, 0.1812], ["O", 0.764, 0.2346, 0.0676], ["O", 0.6581, 0.561, 0.8191], ["N", 0.1658, 0.9746, 0.1105], ["Mg", 0.5438, 0.9197, 0.3807], ["Mg", 0.2371, 0.8174, 0.1454], ["O", 0.4272, 0.441, 0.7909], ["Mg", 0.6175, 0.1321, 0.1505], ["Mg", 0.2868, 0.9594, 0.981], ["Mg", 0.1733, 0.1395, 0.1705], ["O", 0.522, 0.0676, 0.2788], ["Mg", 0.0435, 0.2394, 0.6257], ["O", 0.011, 0.7739, 0.0153]]}, "structure_after_r2scan": {"lattice_angstrom": [[11.535, -0.075, 0.122], [-0.075, 11.699, -0.069], [0.122, -0.069, 11.632]], "sites_fractional": [["Mg", 0.7074, 0.2486, 0.381], ["Mg", 0.6686, 0.4411, 0.6862], ["N", 0.834, 0.1234, 0.3648], ["O", 0.559, 0.2254, 0.4663], ["O", 0.3415, 0.1602, 0.1386], ["O", 0.7408, 0.6337, 0.4481], ["Mg", 0.556, 0.5263, 0.9496], ["Mg", 0.5641, 0.1051, 0.5775], ["Mg", 0.0825, 0.352, 0.0547], ["O", 0.1016, 0.1078, 0.3236], ["O", 0.2515, 0.3059, 0.9898], ["Mg", 0.9605, 0.5291, 0.7145], ["O", 0.4866, 0.9502, 0.5416], ["Mg", 0.5956, 0.6695, 0.5268], ["Si", 0.7516, 0.9497, 0.0502], ["O", 0.2024, 0.5459, 0.8431], ["Mg", 0.3162, 0.45, 0.9311], ["O", 0.6283, 0.299, 0.2272], ["Mg", 0.88, 0.7853, 0.9169], ["N", 0.0648, 0.322, 0.4713], ["O", 0.8289, 0.3588, 0.8855], ["O", 0.6519, 0.7444, 0.6613], ["O", 0.8534, 0.6635, 0.2303], ["Mg", 0.0711, 0.6198, 0.9613], ["O", 0.5562, 0.6812, 0.1798], ["O", 0.6184, 0.9948, 0.0231], ["N", 0.6938, 0.4725, 0.0735], ["Mg", 0.5376, 0.8397, 0.9986], ["Mg", 0.866, 0.0906, 0.5317], ["O", 0.0777, 0.5361, 0.5881], ["O", 0.3902, 0.8764, 0.0781], ["Mg", 0.9322, 0.5149, 0.2377], ["Mg", 0.7965, 0.5131, 0.924], ["O", 0.8139, 0.5277, 0.6266], ["O", 0.978, 0.7724, 0.483], ["Mg", 0.3228, 0.9469, 0.489], ["Mg", 0.3029, 0.4922, 0.3875], ["Mg", 0.0821, 0.9499, 0.2625], ["Mg", 0.8873, 0.0248, 0.8158], ["N", 0.276, 0.1162, 0.4795], ["Si", 0.4946, 0.6276, 0.2958], ["O", 0.0161, 0.2405, 0.924], ["Mg", 0.5251, 0.4223, 0.1711], ["Mg", 0.5566, 0.0622, 0.8772], ["O", 0.1372, 0.5141, 0.3585], ["Mg", 0.3255, 0.7499, 0.3568], ["Mg", 0.4363, 0.9369, 0.7034], ["Mg", 0.2075, 0.6501, 0.6252], ["O", 0.9172, 0.906, 0.2768], ["Mg", 0.1755, 0.2034, 0.857], ["O", 0.547, 0.8914, 0.8185], ["Mg", 0.4021, 0.6438, 0.0944], ["Si", 0.7395, 0.1694, 0.7218], ["Mg", 0.3906, 0.995, 0.2001], ["O", 0.5325, 0.5129, 0.5931], ["Mg", 0.7157, 0.6519, 0.1392], ["N", 0.6488, 0.2821, 0.7327], ["O", 0.1217, 0.778, 0.7051], ["O", 0.459, 0.1066, 0.7224], ["Si", 0.105, 0.7867, 0.4169], ["O", 0.0357, 0.0848, 0.5479], ["O", 0.8483, 0.3699, 0.2338], ["O", 0.0542, 0.5102, 0.1071], ["Mg", 0.8303, 0.761, 0.3772], ["N", 0.2142, 0.2593, 0.6956], ["Mg", 0.5358, 0.3924, 0.4537], ["Mg", 0.4788, 0.2687, 0.7802], ["Mg", 0.971, 0.8111, 0.6486], ["Mg", 0.7723, 0.6606, 0.7375], ["O", 0.2394, 0.6649, 0.0461], ["O", 0.4778, 0.6841, 0.9414], ["Si", 0.797, 0.5148, 0.4855], ["Mg", 0.307, 0.688, 0.8824], ["O", 0.2674, 0.9515, 0.6659], ["Si", 0.7405, 0.3534, 0.1479], ["O", 0.3024, 0.1114, 0.9168], ["O", 0.0332, 0.2303, 0.153], ["N", 0.8932, 0.1896, 0.7258], ["Si", 0.8059, 0.9922, 0.3085], ["Mg", 0.5432, 0.7151, 0.7882], ["O", 0.3678, 0.902, 0.3337], ["O", 0.2703, 0.8498, 0.8596], ["O", 0.7342, 0.8068, 0.035], ["O", 0.1405, 0.9275, 0.4321], ["Si", 0.4138, 0.5246, 0.6735], ["Mg", 0.1802, 0.4269, 0.7149], ["Mg", 0.1772, 0.5947, 0.2052], ["Si", 0.3626, 0.2071, 0.0061], ["O", 0.0835, 0.9751, 0.8214], ["O", 0.301, 0.4994, 0.5934], ["O", 0.8496, 0.8606, 0.7551], ["Si", 0.0554, 0.4637, 0.464], ["Mg", 0.6802, 0.2673, 0.9197], ["O", 0.4288, 0.4801, 0.0496], ["O", 0.718, 0.4017, 0.4691], ["Mg", 0.9675, 0.7695, 0.1753], ["O", 0.7206, 0.8994, 0.378], ["Mg", 0.9115, 0.1595, 0.0548], ["N", 0.7233, 0.0601, 0.6253], ["O", 0.9246, 0.5072, 0.4199], ["Mg", 0.2438, 0.2888, 0.5093], ["Si", 0.933, 0.2929, 0.8224], ["O", 0.5009, 0.7201, 0.4034], ["N", 0.9081, 0.6261, 0.848], ["N", 0.1193, 0.7622, 0.2727], ["O", 0.546, 0.5037, 0.3239], ["Mg", 0.9783, 0.2339, 0.32], ["N", 0.351, 0.6088, 0.2656], ["Mg", 0.0441, 0.9387, 0.9923], ["O", 0.0154, 0.3816, 0.751], ["Mg", 0.3011, 0.1201, 0.6576], ["Mg", 0.6916, 0.9041, 0.6951], ["N", 0.5004, 0.2289, 0.9595], ["O", 0.2168, 0.7352, 0.4844], ["Mg", 0.426, 0.1825, 0.3733], ["Si", 0.1395, 0.0714, 0.4522], ["Si", 0.181, 0.8914, 0.7623], ["N", 0.8785, 0.9916, 0.9887], ["O", 0.3688, 0.3453, 0.4047], ["O", 0.3941, 0.6587, 0.7152], ["O", 0.7202, 0.1084, 0.8502], ["O", 0.7473, 0.0088, 0.1813], ["O", 0.7585, 0.2346, 0.0694], ["O", 0.6582, 0.56, 0.8203], ["N", 0.1631, 0.9748, 0.1088], ["Mg", 0.5424, 0.9199, 0.3791], ["Mg", 0.2216, 0.8122, 0.1264], ["O", 0.4226, 0.4388, 0.784], ["Mg", 0.6173, 0.1313, 0.1508], ["Mg", 0.2893, 0.965, 0.9819], ["Mg", 0.1712, 0.1384, 0.167], ["O", 0.5202, 0.068, 0.2774], ["Mg", 0.0435, 0.2392, 0.6262], ["O", 0.0163, 0.7752, 0.0167]]}, "run_times": ["r²SCAN and HSE06 on the channel's crystal in our DFT code (4 atoms): 11 s on 16 vCPUs (Intel Xeon).", "melt, quench and vibrations of the glass with PET-MAD, 6 runs (134 atoms): 1,095 to 1,670 s each on 4 vCPUs (Intel Xeon).", "r²SCAN relaxation of the glass in our DFT code, 6 runs (134 atoms): 159 to 777 s each on 16 vCPUs (AMD EPYC, Intel Xeon).", "levels of the glass in our DFT code, once with HSE06 and twice with dielectric-dependent PBE0, 6 runs (134 atoms): 255 to 763 s each on 16 vCPUs (AMD EPYC, Intel Xeon).", "melt and quench of the insulator on the channel with PET-MAD, 10 runs (314 atoms): 781 to 4,268 s each on 16 vCPUs (AMD EPYC, Intel Xeon).", "r²SCAN relaxation of the stack in our DFT code, 10 runs (404 atoms): 307 to 988 s each on 16 vCPUs (AMD EPYC, Intel Xeon)."]}